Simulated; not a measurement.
{"formula": "Li2USnSe4", "space_group": "P2/m", "property": "band gap", "method": {"name": "HSE06, without phonons or spin–orbit coupling", "program": "dft", "known_error": "We have no test on such magnets, and in our tests on four magnetic dioxides of actinides HSE06 missed the measured gap by 0.3 eV on average."}, "notes": ["Spin–orbit coupling, which is left out, splits a partly filled f shell, and may change this gap markedly.", "Coordinates of k are in the reciprocal axes of the conventional cell.", "The remaining notes are on the crystal's structure and ground state.", "A partly filled 5f shell has several states in r²SCAN, and a calculation can end in one that is up to 0.1 eV per atom above the lowest, with another gap and another ranking of the magnetic orders.", "The ground state's moments on uranium are the spins alone, without the orbital moments that spin–orbit coupling brings. The real moments on uranium, and their order, may be quite different, or they may vanish.", "r²SCAN puts the filled 5f levels of uranium too high and the empty ones too low, so the real gap may be much wider than r²SCAN's.", "r²SCAN can choose the wrong magnetic order, or give one to a crystal that really has none."], "caution": "The crystal's structure or ground state is in some doubt; see the notes after the results.", "structure": {"cell": {"a": 6.836, "b": 4.148, "c": 7.337, "beta": 110.58}, "sites": [["Li", "1a", 0, 0, 0], ["Li", "1f", 0, 0.5, 0.5], ["U", "1e", 0.5, 0.5, 0], ["Sn", "1g", 0.5, 0, 0.5], ["Se", "2m", 0.2462, 0, 0.7546], ["Se", "2n", 0.2487, 0.5, 0.2286]], "relaxed_in": "r²SCAN", "starting_structure": "a calculated one from the Alexandria database"}, "values": {"band_gap_eV": 1.2, "gap_type": "direct", "valence_top_at": "zone-boundary point k = (0, 0.5, 0)", "conduction_bottom_at": "zone-boundary point k = (0, 0.5, 0)", "least_direct_gap_eV": 1.2, "band_gap_with_spin_orbit_eV": null}, "ground_state": {"method": "r²SCAN", "program": "dft", "energy_above_hull_meV_per_atom": 37, "band_gap_eV": 0.45, "band_gap_with_spin_orbit_eV": 0.4, "magnetic_order": "ferromagnetic", "kind_of_order_is_decided_in_this_method": false}, "notes_on_the_results": {"notes": ["Both edges belong to the majority spin.", "HSE06 with spin–orbit coupling isn't set up here for magnets. The change that the coupling makes in r²SCAN would leave a gap of 1.15 eV, but what it does to this partly filled shell there needn't hold in HSE06.", "The remaining notes are on the crystal's structure and ground state.", "The magnetic order is undecided, since the states that were compared may fill their orbitals differently."]}, "run_times": {"this_property": ["HSE06 single point with band energies, 2 runs (8 atoms, 45 k-points, bands at 11 k-points, spin-polarised): 5.2 to 11 min each on 16 vCPUs (Intel Xeon).", "PBEsol+U single point, 2 runs (8 atoms, 18 k-points, spin-polarised): 6 to 46 s each on 4 vCPUs (AMD EPYC).", "PBEsol+U search for the lowest filling of the orbitals (8 atoms, 18 k-points, spin-polarised, light settings): 1.9 min on 4 vCPUs (AMD EPYC).", "Together these used 4.4 vCPU-hours."]}}